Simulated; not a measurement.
{"formula": "PbFeO(BO3)", "space_group": "Pnma", "property": "the elastic constants, and the bulk, shear and Young's moduli", "method": {"name": "small strains, starting from the crystal as relaxed in vdW-DF-cx", "program": "VASP 6.6.1", "run_in": "vdW-DF-cx", "as_run": ["VASP strained the relaxed crystal, in vdW-DF-cx."], "by_quantity": ["bulk modulus: vdW-DF-cx, Hill's mean"], "in_general": "The cell is strained slightly along each independent direction, its atoms are relaxed, and the elastic constants are read from the stresses, in the ground state's own method and magnetic order. The moduli are Hill's means for a dense polycrystal at 0 K. They say how a perfect crystal gives at first, and nothing of when it yields or breaks. Our DFT code, VASP or ABINIT gives the forces and stresses, and our own scripts fit the constants to them. Outside our DFT code they also relax the atoms, and they correct VASP's stress for its cutoff."}, "notes": ["VASP strained the relaxed crystal, in vdW-DF-cx."], "structure": {"cell": {"a": 6.531, "b": 5.904, "c": 8.778}, "sites": [["Pb", "4c", 0.0159, 0.25, 0.3492], ["Fe", "4a", 0, 0, 0], ["B", "4c", 0.2806, 0.25, 0.7617], ["O", "4c", 0.2061, 0.25, 0.9098], ["O", "4c", 0.3855, 0.25, 0.3993], ["O", "8d", 0.18, 0.5449, 0.1887]], "relaxed_in": "vdW-DF-cx", "starting_structure": "a measured one from the Crystallography Open Database"}, "values": {"bulk_modulus_in_GPa": 79, "shear_modulus_in_GPa": 40, "Young's_modulus_in_GPa": 103}, "notes_on_the_results": {"notes": ["Elastic constants in GPa (atoms relaxed under strains of about 1%, x along a and y in the plane of a and b): C₁₁ = 81.6, C₁₂ = 41.8, C₁₃ = 68.2, C₂₂ = 172, C₂₃ = 72.9, C₃₃ = 149, C₄₄ = 66.2, C₅₅ = 48.8, C₆₆ = 31.7.", "A polycrystal, by Hill's mean: bulk modulus 78.8 GPa, shear modulus 40.3 GPa, Young's modulus 103 GPa, Poisson's ratio 0.28."]}, "run_times": {"this_calculation": ["The learned potential PET-OMat, finite-difference Hessian to precondition DFT's relaxation, 7 runs (28 atoms): 10 to 12 s each on 4 vCPUs (AMD EPYC), summing to 80 s.", "VASP, vdW-DF-cx relaxation in a fixed cell for the elastic constants, 7 runs (28 atoms, 630 k-points, spin-polarised): from 91 min (2 steps) to 8.4 h (4 steps) on 32 vCPUs (AMD EPYC), summing to 29 h.", "VASP, vdW-DF-cx single point for the elastic constants (28 atoms, 630 k-points, spin-polarised): 1.9 h on 32 vCPUs (AMD EPYC).", "Together these used 985 vCPU-hours."]}}